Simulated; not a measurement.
{"formula": "MgAu2", "space_group": "C2/m", "property": "optical response and colour of a metal", "method": {"name": "r²SCAN", "program": "dft", "known_error": "In our tests on 21 metals, its reflectance near 633 nm missed the measured one by 4 percentage points in the median, but by 19 to 28 in copper, TiN and AuAl₂, and in an earlier test by 38 in VN."}, "notes": ["The spectrum is that of independent particles, without local fields or spin–orbit coupling. The free electrons' damping isn't calculated, but taken as 0.1 eV. The transitions between bands are smeared by 0.1 eV, and their lifetimes, which would smooth peaks and dips, are left out.", "A reflectance is a flat surface's at normal incidence, and the colour is that of its mirror reflection in daylight. They and ε are means over polarisations. The film is free-standing and has that mean ε, and the sunlight is AM1.5G. The sphere is far smaller than the wavelength, and a value for a range is a mean over photon energy.", "r²SCAN puts the filled d bands of Au too high, so any transitions from them begin too low, in a true metal by some tenths of an eV.", "The lowest plasmon is taken as the first energy at which ε₁ rises through zero with an ε₂ under 2, or under 5 if that zero is sharp."], "structure": {"cell": {"a": 8.948, "b": 4.22, "c": 5.729, "beta": 104.65}, "sites": [["Mg", "4i", 0.3458, 0, 0.1923], ["Au", "2a", 0, 0, 0], ["Au", "2c", 0, 0, 0.5], ["Au", "4i", 0.3258, 0, 0.6917]], "relaxed_in": "r²SCAN", "starting_structure": "a calculated one from the Alexandria database"}, "values": {"unscreened_plasma_energy_of_free_electrons_eV": 7.67, "least_unscreened_plasma_energy_over_polarisations_eV": 7.17, "polarisation_of_plasmon_and_onset": "in the direction in which the crystal conducts best", "lowest_plasmon_eV": null, "interband_onset_eV": null, "reflectance_percent": {"450 nm": 72, "550 nm": 76, "633 nm": 75, "650 nm": 76}, "permittivity_at_633_nm": {"ε1": -16, "ε2": 13}, "interband_ε2": {"0.5 eV": 71, "0.75 eV": 54, "1 eV": 27, "1.25 eV": 17, "1.5 eV": 14, "2 eV": 13, "3 eV": 4.8, "5 eV": 3.9}, "plasmonic_quality_−ε1/ε2_at_633_nm": 1.2, "colour_CIELAB": {"L*": 90, "a*": -2, "b*": 3, "C*": 3}, "sunlight_absorbed_by_an_opaque_piece_percent": 20, "daylight_through_a_10_nm_film_percent": 29, "width_of_hyperbolic_range_eV": 0.0, "absorption_of_a_small_sphere_in_water_um2_per_um3": {"400 to 700 nm": 21, "700 to 1350 nm": 2.3}, "mean_interband_ε2_from_800_to_2500_nm": 34}, "ground_state": {"method": "r²SCAN", "program": "dft", "energy_above_hull_meV_per_atom": 18, "magnetic_order": "none"}, "notes_on_the_results": {"notes": ["The free electrons' plasma energy is 7.67 eV (8.3 at 35° from a, 7.5 along b and 7.2 at 20° from c). The plasmon is given for light polarised in the direction in which the crystal conducts best. That polarisation's ε₁ first rises through zero at 7.42 eV, but with an ε₂ of 2.8 that is too damped to count as a plasmon. With such a loss a zero counts only if its width is under a fifth of its energy, and this one's width is more than that energy. That polarisation has no plasmon up to 22 eV.", "For light polarised in the direction in which the crystal conducts best, the ε₂ of the transitions between bands is already over 1 at 0.3 eV, the lowest energy that is looked at, so no onset is given.", "At 633 nm, depending on the polarisation, the reflectance runs from 72 to 77%, a contrast of 5 points.", "The absorption of a small sphere of it in water has no strong, clear peak between 0.5 and 5 eV, but rises to 102 μm² per μm³ by 5 eV. The sphere's plasmon needs ε₁ near −3.5 and a small ε₂.", "From 7.36 eV to 7.74 eV, ε₁ is negative for one polarisation and positive for another. But to count as hyperbolic it has to be larger in size than ε₂ in both, and no such range is 0.05 eV wide. Within that stretch it comes nearest at 7.44 eV, where ε is −0.10 + 2.8i at 36° from a and 0.09 + 2.7i along b.", "The remaining notes are on the crystal's structure and ground state.", "Another structure of this formula, one from the Materials Project in space group Cmcm, lies 13 meV per atom below the crystal."]}, "run_times": {"this_property": ["r²SCAN single point with independent-particle optics (6 atoms, 576 k-points, 82 bands, k·p interpolation between the k-points): 2.8 min on 4 vCPUs (Intel Xeon)."]}}